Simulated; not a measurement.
{"formula": "Ba2AsTe5", "space_group": "Cm", "property": "Bader charges", "method": {"name": "r²SCAN+rVV10, with Bader's analysis of the density", "program": "our DFT code", "known_error": "In our tests on over 100 crystals, our DFT code's and VASP's mean charges of an element differed by 0.01 e in the median, and by about 0.3 e at most, in perchlorates, where our DFT code's match a calculation with all the electrons."}, "notes": ["Sites are numbered by element in the order of the structure's list, and are given only where an element's atoms differ by 0.05 e or more.", "A Bader charge is not an oxidation state: in a salt it's usually smaller, and in an alloy it also counts how the atoms share the space.", "Our own script averages the atoms' charges, and gives any maximum of the density on a bond between two like atoms of a non-metal or metalloid to those atoms.", "Electrons between the atoms, as in an electride, count as an atom's unless the density has a maximum there.", "The values leave out spin–orbit coupling."], "structure": {"cell": {"a": 8.738, "b": 11.598, "c": 7.228, "beta": 127.01}, "sites": [["Ba", "4b", 0, 0.2441, 0], ["As", "2a", 0.45, 0, 0.5536], ["Te", "2a", 0.1167, 0, 0.5426], ["Te", "2a", 0.2656, 0, 0.0113], ["Te", "2a", 0.7326, 0, 0.0003], ["Te", "4b", 0.0085, 0.2645, 0.5032]], "relaxed_in": "r²SCAN+rVV10", "starting_structure": "a calculated one from the Alexandria database"}, "values": {"mean_charges_e": {"Ba": 1.43, "As": -0.04, "Te": -0.56}, "charges_of_unlike_sites_e": {"Te1": -0.04, "Te2": -0.64, "Te3": -0.66, "Te4": -0.73}, "mean_basin_volumes_Å3": {"Ba": 29.1, "As": 25.3, "Te": 41.4}}, "ground_state": {"method": "r²SCAN+rVV10", "program": "our DFT code", "energy_above_hull_meV_per_atom": 102, "magnetic_order": "none"}, "run_times": {"this_property": ["Our DFT code, r²SCAN+rVV10 single point with Bader charges (8 atoms, 288 k-points): 25 s on 16 vCPUs (AMD EPYC)."]}}